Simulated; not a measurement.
{"formula": "NaB15", "space_group": "Imma", "property": "cell", "units": {"volume": "Å³ per atom", "a": "Å", "b": "Å", "c": "Å"}, "notes": ["A calculated cell leaves out zero-point and thermal expansion, unless its method names them.", "The starting structure is a calculated one from the Materials Project, with 32 atoms in the primitive cell.", "A method without structure_from relaxed the crystal itself. Its time sums all of its runs on this crystal, with any search of magnetic orders. A method with structure_from starts from that ground state, whose runs its time leaves out, and so does one with relaxed_again_from, which then relaxes the crystal by its own method. Runs on elements and free atoms, which many crystals share, are mostly left out too. Machines differ, so like runs' times can differ severalfold. K-points are counted before symmetry."], "calculated": {"the local density approximation": [{"method": "LDA", "program": "our DFT code", "values": {"volume": 7.6, "a": 5.766, "b": 10.178, "c": 8.289}, "vCPU_hours": 0.61, "longest_run": "Our DFT code, LDA single point with band energies (32 atoms, 192 k-points, bands at 161 k-points): 43 s on 16 vCPUs (Intel Xeon)"}], "GGAs": [{"method": "AM05", "program": "VASP 6.6.1", "values": {"volume": 7.79, "a": 5.817, "b": 10.268, "c": 8.352}}, {"method": "BLYP", "program": "our DFT code", "values": {"volume": 8.07, "a": 5.877, "b": 10.321, "c": 8.512}, "vCPU_hours": 0.82, "longest_run": "Our DFT code, BLYP single point with band energies (32 atoms, 192 k-points, bands at 514 k-points): 2.1 min on 16 vCPUs (Intel Xeon)"}, {"method": "PBE", "program": "VASP 6.6.1", "values": {"volume": 7.91, "a": 5.845, "b": 10.296, "c": 8.413}}, {"method": "PBE", "program": "our DFT code", "values": {"volume": 7.91, "a": 5.845, "b": 10.297, "c": 8.415}, "vCPU_hours": 0.76, "longest_run": "Our DFT code, PBE single point with band energies (32 atoms, 192 k-points, bands at 518 k-points): 96 s on 16 vCPUs (Intel Xeon)"}, {"method": "PBEsol", "program": "our DFT code", "values": {"volume": 7.8, "a": 5.815, "b": 10.262, "c": 8.363}, "vCPU_hours": 0.4, "longest_run": "Our DFT code, PBEsol single point with band energies (32 atoms, 192 k-points, bands at 519 k-points): 28 s on 16 vCPUs (Intel Xeon)"}, {"method": "PBEsol", "program": "VASP 6.6.1", "values": {"volume": 7.8, "a": 5.814, "b": 10.264, "c": 8.365}}, {"method": "revPBE", "program": "our DFT code", "values": {"volume": 8.04, "a": 5.876, "b": 10.349, "c": 8.462}, "vCPU_hours": 0.65, "longest_run": "Our DFT code, revPBE single point with band energies (32 atoms, 192 k-points, bands at 516 k-points): 81 s on 16 vCPUs (Intel Xeon)"}, {"method": "RPBE", "program": "our DFT code", "values": {"volume": 8.07, "a": 5.884, "b": 10.363, "c": 8.474}, "vCPU_hours": 0.44, "longest_run": "Our DFT code, RPBE single point with band energies (32 atoms, 192 k-points, bands at 516 k-points): 27 s on 16 vCPUs (AMD EPYC)"}], "GGAs with dispersion forces": [{"method": "BEEF-vdW", "program": "VASP 6.6.1", "values": {"volume": 7.94, "a": 5.848, "b": 10.293, "c": 8.439}}, {"method": "optB86b-vdW", "program": "VASP 6.6.1", "values": {"volume": 7.92, "a": 5.841, "b": 10.286, "c": 8.434}}, {"method": "optB88-vdW", "program": "VASP 6.6.1", "values": {"volume": 7.93, "a": 5.844, "b": 10.275, "c": 8.455}}, {"method": "PBE+D3", "program": "our DFT code", "values": {"volume": 7.73, "a": 5.798, "b": 10.224, "c": 8.344}, "vCPU_hours": 0.45, "longest_run": "Our DFT code, PBE+D3 single point with band energies (32 atoms, 192 k-points, bands at 519 k-points): 28 s on 16 vCPUs (Intel Xeon)"}, {"method": "rev-vdW-DF2", "program": "VASP 6.6.1", "values": {"volume": 7.88, "a": 5.832, "b": 10.271, "c": 8.422}}, {"method": "revPBE+D3", "program": "our DFT code", "values": {"volume": 7.66, "a": 5.779, "b": 10.203, "c": 8.319}, "vCPU_hours": 0.37, "longest_run": "Our DFT code, revPBE+D3 single point with band energies (32 atoms, 192 k-points, bands at 518 k-points): 21 s on 16 vCPUs (AMD EPYC)"}, {"method": "rVV10", "program": "VASP 6.6.1", "values": {"volume": 7.94, "a": 5.848, "b": 10.283, "c": 8.45}}, {"method": "vdW-DF-cx", "program": "VASP 6.6.1", "values": {"volume": 7.94, "a": 5.844, "b": 10.302, "c": 8.434}}, {"method": "vdW-DF2", "program": "VASP 6.6.1", "values": {"volume": 8.07, "a": 5.871, "b": 10.301, "c": 8.545}}, {"method": "vdW-DF3-opt2", "program": "VASP 6.6.1", "values": {"volume": 7.85, "a": 5.826, "b": 10.26, "c": 8.406}}], "meta-GGAs": [{"method": "LAK", "program": "VASP 6.6.1", "values": {"volume": 7.96, "a": 5.862, "b": 10.281, "c": 8.45}}, {"method": "MS2", "program": "VASP 6.6.1", "values": {"volume": 7.82, "a": 5.825, "b": 10.216, "c": 8.407}}, {"method": "revTPSS", "program": "VASP 6.6.1", "values": {"volume": 7.82, "a": 5.822, "b": 10.256, "c": 8.38}}, {"method": "r²SCAN", "program": "our DFT code", "values": {"volume": 7.89, "a": 5.837, "b": 10.263, "c": 8.425}, "vCPU_hours": 0.5, "longest_run": "Our DFT code, r²SCAN single point with band energies (32 atoms, 192 k-points, bands at 517 k-points): 44 s on 16 vCPUs (AMD EPYC)"}, {"method": "r²SCAN", "program": "VASP 6.6.1", "values": {"volume": 7.88, "a": 5.833, "b": 10.257, "c": 8.43}}, {"method": "r²SCAN", "program": "ABINIT 10.8.3", "values": {"volume": 7.9, "a": 5.837, "b": 10.269, "c": 8.433}}, {"method": "r²SCAN+D3", "program": "our DFT code", "values": {"volume": 7.8, "a": 5.816, "b": 10.23, "c": 8.392}, "vCPU_hours": 0.51, "longest_run": "Our DFT code, r²SCAN+D3 single point with band energies (32 atoms, 192 k-points, bands at 517 k-points): 32 s on 16 vCPUs (Intel Xeon)"}, {"method": "r²SCAN+D4", "program": "our DFT code", "values": {"volume": 7.82, "a": 5.821, "b": 10.238, "c": 8.401}, "vCPU_hours": 0.43, "longest_run": "Our DFT code, r²SCAN+D4 single point with band energies (32 atoms, 192 k-points, bands at 517 k-points): 30 s on 16 vCPUs (AMD EPYC)"}, {"method": "r²SCAN+rVV10", "program": "our DFT code", "values": {"volume": 7.86, "a": 5.831, "b": 10.255, "c": 8.417}, "vCPU_hours": 0.56, "longest_run": "Our DFT code, r²SCAN+rVV10 single point with band energies (32 atoms, 192 k-points, bands at 517 k-points): 47 s on 16 vCPUs (Intel Xeon)"}, {"method": "r²SCAN-L", "program": "VASP 6.6.1", "values": {"volume": 7.89, "a": 5.836, "b": 10.257, "c": 8.437}}, {"method": "SCAN", "program": "VASP 6.6.1", "values": {"volume": 7.82, "a": 5.822, "b": 10.238, "c": 8.395}}], "hybrid functionals": [{"method": "B3LYP", "program": "our DFT code", "values": {"volume": 7.94, "a": 5.847, "b": 10.262, "c": 8.464}, "vCPU_hours": 1.4, "longest_run": "Our DFT code, B3LYP relaxation (32 atoms, 45 k-points, 9 steps): 87 s on 16 vCPUs (Intel Xeon)"}, {"method": "HSE06", "program": "our DFT code", "values": {"volume": 7.83, "a": 5.828, "b": 10.246, "c": 8.39}, "vCPU_hours": 1.8, "longest_run": "Our DFT code, r²SCAN single point with band energies (32 atoms, 192 k-points, bands at 515 k-points): 91 s on 16 vCPUs (AMD EPYC)"}, {"method": "HSE06", "program": "VASP 6.6.1", "values": {"volume": 7.82, "a": 5.823, "b": 10.241, "c": 8.39}}, {"method": "HSE06+D3", "program": "our DFT code", "values": {"volume": 7.64, "a": 5.782, "b": 10.173, "c": 8.318}, "vCPU_hours": 1.3, "longest_run": "Our DFT code, HSE06 single point with band energies (32 atoms, 75 k-points, bands at 10 k-points): 57 s on 16 vCPUs (Intel Xeon)"}, {"method": "HSEsol", "program": "our DFT code", "values": {"volume": 7.75, "a": 5.809, "b": 10.223, "c": 8.355}, "vCPU_hours": 4.6, "longest_run": "Our DFT code, HSEsol single point with band energies (32 atoms, 75 k-points, bands at 14 k-points): 5.2 min on 16 vCPUs (Intel Xeon)"}, {"method": "PBE0", "program": "our DFT code", "values": {"volume": 7.82, "a": 5.827, "b": 10.244, "c": 8.389}, "vCPU_hours": 1.8, "longest_run": "Our DFT code, PBE0 relaxation (32 atoms, 45 k-points, 7 steps): 3.5 min on 16 vCPUs (Intel Xeon)"}, {"method": "r²SCAN0", "program": "our DFT code", "values": {"volume": 7.81, "a": 5.822, "b": 10.229, "c": 8.397}, "vCPU_hours": 1.6, "longest_run": "Our DFT code, r²SCAN0 relaxation (32 atoms, 45 k-points, 8 steps): 2.6 min on 16 vCPUs (Intel Xeon)"}, {"method": "r²SCANh", "program": "our DFT code", "values": {"volume": 7.86, "a": 5.831, "b": 10.249, "c": 8.413}, "vCPU_hours": 2.3, "longest_run": "Our DFT code, r²SCANh single point with band energies (32 atoms, 75 k-points, bands at 11 k-points): 1.8 min on 16 vCPUs (Intel Xeon)"}]}, "without_a_value": [{"methods": ["OFR2 in VASP"], "why": "Our set-up doesn't run it."}]}